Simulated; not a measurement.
{"formula": "MnOF", "space_group": "C2", "property": "relaxed structure and formation energy", "method": {"name": "r²SCAN+U (U = 1.7 eV on Mn)", "program": "dft", "known_error": "On oxides and halides with a U in our tests, it missed measured formation enthalpies by 0.03 eV per atom and volumes by 1% on average. Its competing phases and elements may have used any of our builds. Put on one zero, their energies agreed within 0.13 meV per atom in nine of ten, but about one magnetic run in fifty ended in another state."}, "notes": ["A learned potential took the relaxation's first steps, and DFT finished it. No distortion of lower symmetry was looked for, except any that an order of spins or orbitals brings, so the crystal may be unstable against one.", "The hull is built from a list of measured and predicted phases of these elements, in the same method. Most of those were relaxed by a learned potential and then loosely by DFT, which in a few left the potential's cell as it was.", "The energies of the metals with a U, and of O₂, F₂ and Cl₂, each have a shift that is fitted to measured formation enthalpies.", "In our tests on fluorides of Cr and Co, the method favoured the metal's higher valence by about 0.2 eV per metal atom, which bears on the energy above the hull.", "A label such as Mn1 counts that element's sites, in the structure's order.", "The formation energy is relative to Mn's fitted energy, O₂'s fitted energy and F₂'s fitted energy.", "In our tests on oxides, the gap in r²SCAN with a U missed measured ones by 0.5 eV on average, and was about as often too wide as too narrow.", "r²SCAN+U can choose the wrong magnetic order, or give one to a crystal that really has none."], "caution": "Some of these results are doubtful; see the notes after them.", "values": {"formation_energy_eV_per_atom": -2.363, "energy_above_hull_meV_per_atom": 31, "band_gap_eV": 0.07, "gap_is_direct": false, "least_direct_gap_eV": 0.1, "density_g_per_cm3": 4.6, "volume_Å3_per_atom": 10.81, "magnetic_order": "ferromagnetic", "kind_of_order_is_decided_in_this_method": true, "net_moment_μB_per_formula_unit": 4.0, "dimensions_of_bonding": 3, "is_polar": true, "nearest_neighbours_Å": {"Mn–O": 1.87, "Mn–F": 1.93}, "neighbours": {"Mn1, Mn2, Mn3 and Mn4": "3 O at 1.87 to 1.97 Å and 3 F at 1.93 to 2.28 Å [MnO₃F₃ octahedron, uneven bonds, angles 77 to 102°]", "Mn5": "3 O (1 at 1.87, 1 at 1.91 and 1 at 2.04 Å) and 3 F (1 at 1.94, 1 at 2.02 and 1 at 2.20 Å) [MnO₃F₃ octahedron, uneven bonds, angles 78 to 109°]", "O1, O2, O4 and O5": "3 Mn at 1.87 to 1.97 Å", "O3": "3 Mn (1 at 1.87, 1 at 1.90 and 1 at 2.04 Å)", "F1": "3 Mn (1 at 1.93 and 2 at 2.20 Å)", "F2, F4 and F5": "3 Mn at 1.94 to 2.18 Å", "F3": "3 Mn (1 at 1.99, 1 at 2.02 and 1 at 2.28 Å, the nearest two 138° apart)"}, "shortest_distances_of_other_pairs_Å": {"Mn–Mn": 3.12}, "lowest_mixture_of_other_formulas": [{"formula": "MnF2", "space_group": "P4_2/mnm", "share_of_atoms": 0.5, "formation_energy_eV_per_atom": -2.953, "structure_is_from": "the Materials Project"}, {"formula": "MnO2", "space_group": "P4_2/mnm", "share_of_atoms": 0.5, "formation_energy_eV_per_atom": -1.836, "structure_is_from": "the Materials Project"}], "energy_above_that_mixture_meV_per_atom": 31}, "structure": {"cell": {"a": 6.419, "b": 6.446, "c": 12.546, "beta": 90.16}, "sites": [["Mn", "2a", 0, 0, 0], ["Mn", "2b", 0, 0.0759, 0.5], ["Mn", "4c", 0.0005, 1.0109, 0.7487], ["Mn", "4c", 0.0304, 0.5479, 0.6235], ["Mn", "4c", 0.0314, 0.5372, 0.1247], ["O", "2a", 0, 0.7033, 0], ["O", "2b", 0, 0.3694, 0.5], ["O", "4c", 0.0074, 0.7217, 0.7449], ["O", "4c", 0.174, 0.0482, 0.3753], ["O", "4c", 0.1783, 0.0136, 0.8766], ["F", "2a", 0, 0.2994, 0], ["F", "2b", 0, 0.7743, 0.5], ["F", "4c", 0.0092, 0.3187, 0.2398], ["F", "4c", 0.2278, 0.0502, 0.6253], ["F", "4c", 0.2303, 0.011, 0.1245]], "relaxed_in": "r²SCAN+U (U = 1.7 eV on Mn)", "before_relaxation": {"source": "a calculated one from the Materials Project", "space_group": "C2", "cell": {"a": 6.542, "b": 6.563, "c": 12.679, "beta": 90.04}, "sites": [["Mn", "2a", 0, 0, 0], ["Mn", "2b", 0, 0.0471, 0.5], ["Mn", "4c", 0.0014, 0.9954, 0.7492], ["Mn", "4c", 0.0289, 0.5199, 0.6244], ["Mn", "4c", 0.0289, 0.5326, 0.1254], ["O", "2a", 0, 0.7047, 0], ["O", "2b", 0, 0.3412, 0.5], ["O", "4c", 0.0004, 0.7019, 0.7467], ["O", "4c", 0.1763, 0.0232, 0.3749], ["O", "4c", 0.181, 0.0063, 0.8753], ["F", "2a", 0, 0.3082, 0], ["F", "2b", 0, 0.7431, 0.5], ["F", "4c", 0.002, 0.3026, 0.2424], ["F", "4c", 0.2244, 0.0199, 0.6255], ["F", "4c", 0.225, 0.0097, 0.1245]]}}, "notes_on_the_results": {"notes": ["Through its 3 O and 3 F, each Mn shares edges with 2 Mn, and corners with 8 Mn (Mn–O/F–Mn 124 to 138°).", "Another structure of this formula, one from the Materials Project in space group Cmmm, lies 18 meV per atom below the crystal. That structure has a formation energy of −2.381 eV per atom and 11.2 Å³ per atom, and is listed with 6 atoms in its primitive cell. On its own mesh of k-points, that structure's gap is 1.3 eV in r²SCAN+U (a full calculation may find another magnetic order, and a gap that differs by about 1 eV).", "Occupations of the d shells' natural orbitals, out of 1 for each spin, with U = 1.7 eV on Mn: Mn1, majority 0.99 × 3, 0.98, 0.50 and minority 0.22, 0.11, 0.09, 0.05, 0.04; Mn2, majority 0.99 × 3, 0.98, 0.48 and minority 0.22, 0.11, 0.10, 0.06, 0.04; Mn3, majority 0.99 × 3, 0.98, 0.51 and minority 0.22, 0.11, 0.09, 0.06, 0.04; Mn4, majority 0.99 × 3, 0.98, 0.49 and minority 0.23, 0.10 × 2, 0.05 × 2. Other sites are left out.", "The electrons with a U may settle in several states, and this is the lowest that a search found in this cell.", "The band gap is indirect, from a point near k = (0.71, 0, 0.07) to a point near k = (0.15, 0, −0.24). Both edges of the gap belong to the majority spin. The least direct gap within one spin lies at Γ. Here k is in the reciprocal axes of the conventional cell."]}, "run_times": {"relaxation_and_ground_state": ["The learned potential PET-OMat, first guess at the structure, which DFT may not use (24 atoms): 9 s on 4 vCPUs (AMD EPYC).", "r²SCAN+U single point, 4 runs (24 atoms, spin-polarised): from 10 s (18 k-points, light settings) to 20 s (32 k-points) on 4 vCPUs (AMD EPYC), summing to 62 s.", "r²SCAN+U single point, 41 runs (spin-polarised): from 10 s (24 atoms, 100 k-points, light settings) to 5.7 min (24 atoms, 384 k-points) on 16 vCPUs, summing to 30 min.", "r²SCAN+U search for the lowest filling of the orbitals, 2 runs (24 atoms, 15 k-points, spin-polarised, light settings): 19 to 34 s each on 4 vCPUs (AMD EPYC).", "r²SCAN+U relaxation, 5 runs (spin-polarised): from 26 s (24 atoms, 96 k-points, 6 steps) to 70 s (24 atoms, 128 k-points, 7 steps) on 16 vCPUs, summing to 4.0 min.", "r²SCAN+U single point with band energies, 3 runs (24 atoms, 384 k-points, spin-polarised): from 40 s (bands at 11 k-points) to 3.7 min (bands at 228 k-points) on 16 vCPUs, summing to 5.1 min.", "Together these used 11 vCPU-hours."]}}